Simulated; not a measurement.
{"formula": "SmNbO4", "space_group": "C2/c", "property": "the electronic and static permittivities, Born charges and optical vibrations at Γ", "method": {"name": "the dielectric response, starting from the crystal as relaxed in PBE", "program": "our DFT code", "run_in": "PBE", "as_run": ["Our DFT code calculated the response to a field and the vibrations at Γ by perturbation theory in PBE, for the relaxed crystal."], "by_quantity": ["birefringence: PBE, of the electrons alone, at long wavelengths; in size", "refractive index: PBE, of the electrons alone, at long wavelengths"], "in_general": "Perturbation theory gives the electronic permittivity and, except in most magnets, the Born charges. Where it can't take the ground state's functional, another stands in. Harmonic vibrations give the ions' part. Against measurements, r²SCAN's electronic permittivity was typically 5% off (HSE06's 2%), at worst 31% high or 66% low, and the top frequency 3%. Across 120 crystals, r²SCAN's static permittivity was typically 4% off below 20, and 21% above. Our DFT code gives the electrons' response and force constants. A repeat uses VASP. Our own scripts take slopes where runs give only forces or Berry phases, impose symmetry and sum rules, find the modes, and apply Gonze and Lee's formulas.", "caveats": ["Our PAW files hold the 4f electrons of Sm in the core, as those of a trivalent ion, so its 4f moments and levels are left out unless a method treats that shell by name."]}, "notes": ["Our DFT code calculated the response to a field and the vibrations at Γ by perturbation theory in PBE, for the relaxed crystal."], "values": {"electronic_permittivity": 4.69, "static_permittivity": 20.3, "refractive_index": 2.166, "birefringence": 0.105, "lowest_optical_vibration_at_Γ_in_cm⁻¹": 105, "highest_vibration_at_Γ_without_the_longitudinal_shift_in_cm⁻¹": 785, "highest_vibration_at_Γ_with_the_longitudinal_shift_in_cm⁻¹": 811}, "structure": {"cell": {"a": 7.338, "b": 11.347, "c": 5.224, "beta": 132.7}, "sites": [["Sm", "4e", 0, 0.1272, 0.25], ["Nb", "4e", 0, 0.6128, 0.25], ["O", "8f", 0.1567, 0.2914, 0.6592], ["O", "8f", 0.2479, 0.4651, 0.183]], "relaxed_in": "PBE", "starting_structure": "a calculated one from the Materials Project"}, "notes_on_the_results": {"notes": ["Electronic permittivity ε∞, with the ions held: 4.47 along b, and from 4.67 to 4.93 in the plane of a and c, with a mean of 4.69. Well below the gap and above the vibrations, the mean gives a refractive index of 2.166, and the birefringence is 0.105.", "Born charges in e, as means over directions: Sm +4.44, Nb +5.18 (principal values +4.82, +4.86 and +5.85), O1 −2.39 (principal values −4.05, −1.86 and −1.25), O2 −2.42 (principal values −3.84, −1.82 and −1.61).", "Static permittivity, with the ions free and the cell held: 13.5 along b, and from 16.4 to 31.0 in the plane of a and c, with a mean of 20.3. Of the 15.6 that the ions add to the mean, 6.06 comes from the vibration at 110 cm⁻¹ (kinetic energy 87% O and 10% Nb), 1.87 from that at 161 cm⁻¹ (81% O and 18% Sm) and 1.78 from that at 213 cm⁻¹ (89% O). The polar vibrations' mean frequency, weighted by what each adds and taken over inverse squares, is 149 cm⁻¹.", "Optical vibrations at Γ, without the longitudinal shift, run from 105 to 785 cm⁻¹, and number 33. The lowest one's kinetic energy is 56% Nb, 22% O and 22% Sm, and the highest one's 97% O. With the field that a long polar wave brings, the highest frequency in any direction is 811 cm⁻¹, and that vibration's kinetic energy is 80% O and 19% Nb."]}, "run_times": {"this_calculation": ["Our DFT code, PBE DFPT Γ-point phonons, permittivity and Born charges with their ground state (12 atoms, 60 k-points, 72-point k-mesh for the field's response in a reduced basis): 81 s on 16 vCPUs (Intel Xeon)."]}}